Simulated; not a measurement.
{"formula": "HfRhAu2", "space_group": "Pmmn", "property": "Bader charges", "method": {"name": "r²SCAN, with Bader's analysis of the density", "program": "our DFT code", "known_error": "In our tests on over 100 crystals, our DFT code's and VASP's mean charges of an element differed by 0.01 e in the median, and by about 0.3 e at most, in perchlorates, where our DFT code's match a calculation with all the electrons."}, "notes": ["A Bader charge is not an oxidation state: in a salt it's usually smaller, and in an alloy it also counts how the atoms share the space.", "Our own script averages the atoms' charges, and gives any maximum of the density on a bond between two like atoms of a non-metal or metalloid to those atoms.", "Electrons between the atoms, as in an electride, count as an atom's unless the density has a maximum there.", "The values leave out spin–orbit coupling."], "caution": "The crystal's structure or ground state is in some doubt; see the notes after the results.", "structure": {"origin_choice": 2, "cell": {"a": 4.756, "b": 5.483, "c": 5.167}, "sites": [["Hf", "2a", 0.25, 0.25, 0.1356], ["Rh", "2b", 0.25, 0.75, 0.1496], ["Au", "4e", 0.25, 0.5016, 0.6525]], "relaxed_in": "r²SCAN", "starting_structure": "a calculated one, made by putting other elements into a structure from the Materials Project or the Crystallography Open Database and relaxing it with the learned potential PET-OMat"}, "values": {"mean_charges_e": {"Hf": 1.88, "Rh": -0.63, "Au": -0.63}, "mean_basin_volumes_Å3": {"Hf": 12.4, "Rh": 17.3, "Au": 18.8}}, "ground_state": {"method": "r²SCAN", "program": "our DFT code", "energy_above_hull_meV_per_atom": 10, "magnetic_order": "none"}, "notes_on_the_results": {"notes": ["The remaining notes are on the crystal's structure and ground state.", "The crystal lies 10 meV per atom above another structure of this formula, one from Alexandria in space group P4/nmm."]}, "run_times": {"this_property": ["Our DFT code, r²SCAN single point with Bader charges (8 atoms, 672 k-points): 47 s on 4 vCPUs (AMD EPYC)."]}}